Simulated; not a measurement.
{"formula": "Co4ZnSi3", "space_group": "R3", "property": "magnetic ground state among collinear orders", "method": {"name": "r²SCAN", "program": "dft", "known_error": "On metals of V to Ni other than oxides and halides in our tests, it told rightly whether a magnet has a net moment or is an antiferromagnet in 82 of 96, made strong magnets' net moments 14% too large on average, and gave moments to 13 of 22 that have no magnetic order. Its competing phases and elements may have used any of our builds. Put on one zero, their energies agreed within 0.13 meV per atom in nine of ten, but about one magnetic run in fifty ended in another state."}, "notes": ["The moments are spins alone, and a site's is that within a sphere whose radius is about 0.4 of its atom's shortest bond.", "A label such as Co1 counts that element's sites, in the structure's order.", "Moments that are too large can reverse the polarisation's sign, as they do in iron.", "r²SCAN puts the magnetic metals Cr, Fe and Co too low in energy beside many of their compounds, so one that has been made can seem unstable, most of all where that element is among its competing phases.", "In our tests r²SCAN made most magnetic metals' net moments too large, a few by over half. A weak moment can be several times too large, and even a large one may not be real."], "caution": "Some of these results are doubtful; see the notes after them.", "values": {"magnetic_order": "ferromagnetic", "kind_of_order_is_decided_in_this_method": true, "net_moment_μB_per_formula_unit": 2.16, "magnetisation_T": 0.29, "site_moments_μB": {"Co1": 0.49, "Co2": 0.69, "Si": -0.03}, "spin_polarisation_at_fermi_level_percent": -44, "list_of_orders": [{"order": "parallel spins", "energy_meV_per_magnetic_atom": 0}, {"order": "spins opposed in 1/3 of the Co2–Co2 pairs at 2.76 Å and 2/3 at 4.03 Å (0.6 to 0.9 μB on only 3/4 of the Co)", "energy_meV_per_magnetic_atom": 28}, {"order": "spins opposed in none of the Co2–Co2 pairs at 2.76 Å and all at 4.03 Å (0.9 μB on only half of the Co)", "energy_meV_per_magnetic_atom": 30}, {"order": "spins opposed in all of the Co1–Co2 pairs at 2.64 Å, all of the Co2–Co2 pairs at 2.76 Å, none of the Co1–Co2 pairs at 3.97 Å and none of the Co2–Co2 pairs at 4.03 Å", "energy_meV_per_magnetic_atom": 63}]}, "structure": {"cell": {"a": 6.229, "c": 7.838}, "sites": [["Co", "3a", 0, 0, 0], ["Co", "9b", 0.0129, 0.2571, 0.466], ["Zn", "3a", 0, 0, 0.6966], ["Si", "9b", 0.1005, 0.7102, 0.9038]], "relaxed_in": "r²SCAN", "starting_structure": "a calculated one, made by putting other elements into a structure from the Materials Project or the Crystallography Open Database and relaxing it with the learned potential PET-OMat"}, "ground_state": {"method": "r²SCAN", "program": "dft", "energy_above_hull_meV_per_atom": 31}, "notes_on_the_results": {"notes": ["By their coarse meshes of k-points, the list's energies can be several meV off.", "The polarisation is averaged over about 0.1 eV, and is negative since it favours the minority spin.", "This is the lowest state found from 11 collinear starts. The list's distances and energies, per Co, are from rougher runs with fewer k-points, on the structure relaxed from parallel spins. With the two compared states relaxed and with the full k-points, the best other state lies 27 meV per Co higher. The list leaves out further states, from +43 up.", "It isn't a half-metal: the minority spin has a gap of 0.35 eV, but the Fermi level lies 0.06 eV below it."]}}